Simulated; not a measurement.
{"formula": "In4Se5S", "space_group": "C2/m", "property": "orbital make-up of the electronic states", "method": {"name": "r²SCAN+rVV10, with Löwdin's projections of the states", "program": "our DFT code", "known_error": "In our tests on 61 crystals, our DFT code and VASP agreed within 0.05 eV on a centre and 1 point on a share nine times in ten, but another choice of orbitals often changes a share by 10 to 60% of itself, and typically moves a centre by 0.1 eV, or by 0.3 for an early metal's d and 0.7 for a metal's p."}, "notes": ["Our DFT code projects the states on free atoms' orbitals, made orthogonal by Löwdin's method, and our own script averages over energy, so counts and shares are approximate.", "A shell's centre is the mean energy of the middle 80% of its filled states, over all its element's atoms, and its marks are the means around their 10% and 90% points. Its count includes its share of the bonds, so a formally empty shell has one too.", "Energies are from the Fermi level, and states are counted down to −17 eV. A shell may have gaps between its marks, so its centre is a mean and needn't be a level. Weight in a distant band can pull a mark far out, and the centre too.", "Densities of states are of both spins, and are converged to about 5%, except beside narrow peaks and in dips. Those at the Fermi level are averaged over about 0.1 eV, so beside a steep edge they take in its tail.", "The rest of the states lies in shells that aren't named, such as most elements' outer s, or in no orbital, as between the atoms.", "These states are calculated without spin–orbit coupling, which would split In 5p and Se 4p."], "caution": "Some of these results are doubtful; see the notes after them.", "values": {"filled_shells": {"In 5s": {"electrons_per_atom": 1.0, "centre_eV": -5.89, "lower_mark_eV": -11.6, "upper_mark_eV": -3.2}, "In 5p": {"electrons_per_atom": 1.6, "centre_eV": null, "lower_mark_eV": null, "upper_mark_eV": -1.7}, "Se 4p": {"electrons_per_atom": 4.5, "centre_eV": -2.26, "lower_mark_eV": -5.3, "upper_mark_eV": -0.5}, "S 3p": {"electrons_per_atom": 4.7, "centre_eV": -3.05, "lower_mark_eV": -5.9, "upper_mark_eV": -1.1}}, "states_at_the_fermi_level_per_eV_per_atom": 0.008, "mean_states_per_eV_per_atom_in_ranges_from_the_fermi_level": {"−1.5 to 0 eV": 0.67, "−0.3 to 0 eV": 0.25, "0 to 0.3 eV": 0.004, "0 to 1.5 eV": 0.1}, "shares_at_the_fermi_level_percent": {"Se 4p": 96, "In 5p": 1, "S 3p": 1, "In 5s": 1, "the rest": 2}, "states_at_the_fermi_level_per_eV_per_atom_of_its_element": {"In 5s": 0.0, "In 5p": 0.0, "Se 4p": 0.016, "S 3p": 0.001}}, "structure": {"cell": {"a": 16.922, "b": 3.912, "c": 7.914, "beta": 106.48}, "sites": [["In", "4i", 0.1716, 0, 0.6199], ["In", "4i", 0.4952, 0, 0.2397], ["Se", "2a", 0, 0, 0], ["Se", "4i", 0.3334, 0, 0.1505], ["Se", "4i", 0.3399, 0, 0.6305], ["S", "2c", 0, 0, 0.5]], "relaxed_in": "r²SCAN+rVV10", "starting_structure": "a calculated one from the Alexandria database"}, "ground_state": {"method": "r²SCAN+rVV10", "program": "our DFT code", "energy_above_hull_meV_per_atom": 65, "magnetic_order": "none"}, "notes_on_the_results": {"notes": ["Part of In 5p lies far down, among the s bands, which pull its lower mark down to −13.1 eV, and can pull its centre too, which comes out at −5.92 eV, so neither is given as a value.", "Averaged over about 0.1 eV, the curve that gives the ranges' means has 0.053 at its own Fermi level, so the figures at the Fermi level depend much on how the states are smeared and sampled.", "Within 1.5 eV of the Fermi level the density of states, per eV and atom and averaged over about 0.1 eV, is highest (0.90) at −0.65 eV. Within 1.5 eV of the Fermi level it is lowest (0.004) at +0.15 eV.", "The remaining notes are on the crystal's structure and ground state.", "The ground state's bands, in r²SCAN+rVV10, touch or overlap only slightly, and that functional can close a real gap."]}, "run_times": {"this_property": ["Our DFT code, r²SCAN+rVV10 single point with density of states (10 atoms, 405 k-points, 2,601-point k-mesh for the density of states): 57 s on 16 vCPUs (AMD EPYC)."]}}